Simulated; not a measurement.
{"formula": "MnV2O6", "space_group": "C2/c", "property": "band gap", "method": {"name": "HSE06, without phonons or spin–orbit coupling", "program": "dft", "known_error": "In our tests on 44 magnetic insulators of 3d metals, HSE06 missed the measured gap, mostly an edge of absorption, by 0.7 eV on average, and was usually too wide."}, "notes": ["The least direct gap is taken within one spin.", "HSE06's band edges were sought on its k-mesh, at points where the ground state's bands lie at or near their edges, and where its own levels pointed to a narrower gap. So a place that symmetry doesn't fix is usually taken from those bands, and is only rough.", "Excitations within a partly filled d shell can absorb light far below this gap.", "Coordinates of k are in the reciprocal axes of the conventional cell.", "The remaining notes are on the crystal's structure and ground state.", "r²SCAN+U can choose the wrong magnetic order, or give one to a crystal that really has none."], "values": {"band_gap_eV": 2.66, "gap_type": "indirect", "valence_top_at": "zone-boundary point k = (1, 0, 0)", "conduction_bottom_at": "near k = (0.75, 0.02, −0.34)", "least_direct_gap_eV": 2.73, "least_direct_gap_at": "near k = (0.8, 0.02, −0.27)", "sizes_of_the_largest_moments_within_atomic_spheres_μB": {"Mn": 4.14, "V": 0.11}}, "measured": ["Measured on MnV2O6 (C2/m): band gap 1.31 eV (powder, diffuse reflectance).", "Measured on MnV2O6 (C2/m): smallest direct gap 1.44 eV (powder, diffuse reflectance)."], "structure": {"cell": {"a": 10.136, "b": 9.138, "c": 5.835, "beta": 110.81}, "sites": [["Mn", "4e", 0, 0.0896, 0.25], ["V", "8f", 0.2016, 0.4116, 0.244], ["O", "8f", 0.1206, 0.0765, 0.641], ["O", "8f", 0.1393, 0.4952, 0.9514], ["O", "8f", 0.1487, 0.24, 0.2211]], "relaxed_in": "r²SCAN+U (U = 1.7 eV on Mn and 1 eV on V)", "starting_structure": "a calculated one from the Materials Project"}, "ground_state": {"method": "r²SCAN+U", "program": "dft", "energy_above_hull_meV_per_atom": 0, "band_gap_eV": 1.76, "magnetic_order": "ferromagnetic"}, "notes_on_the_results": {"notes": ["Both edges belong to the majority spin."]}, "run_times": {"this_property": ["HSE06 single point with band energies (18 atoms, 36 k-points, bands at 8 k-points, spin-polarised): 95 s on 16 vCPUs (Intel Xeon)."]}}